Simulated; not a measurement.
{"formula": "Cu2NiTaO6", "space_group": "P1", "property": "Bader charges", "method": {"name": "r²SCAN+U (U = 3 eV on Cu and 2.4 eV on Ni), with Bader's analysis of the density", "program": "our DFT code", "known_error": "In our tests on over 100 crystals, our DFT code's and VASP's mean charges of an element differed by 0.01 e in the median, and by about 0.3 e at most, in perchlorates, where our DFT code's match a calculation with all the electrons."}, "notes": ["Sites are numbered by element in the order of the structure's list, and are given only where an element's atoms differ by 0.05 e or more.", "A Bader charge is not an oxidation state: in a salt it's usually smaller, and in an alloy it also counts how the atoms share the space.", "Our own script averages the atoms' charges, and gives any maximum of the density on a bond between two like atoms of a non-metal or metalloid to those atoms.", "The values leave out spin–orbit coupling.", "The remaining notes are on the crystal's structure and ground state.", "In our tests on ten oxides and oxychlorides of divalent Cu, the gap in r²SCAN with a U missed measured ones by 0.4 eV on average, and was from 1.0 too narrow to 0.4 too wide.", "r²SCAN+U can choose the wrong magnetic order, or give one to a crystal that really has none.", "Where Cu is beyond divalent, the gap and the moments can be false: r²SCAN with a U gave both to LaCuO₃, whose films are paramagnetic metals (Wang et al., arXiv:2504.07369, 2025)."], "caution": "The crystal's structure or ground state is in some doubt; see the notes after the results.", "values": {"mean_charges_e": {"Cu": 1.32, "Ni": 1.39, "Ta": 3.0, "O": -1.17}, "charges_of_unlike_sites_e": {"Cu1": 1.38, "Cu2": 1.26}, "mean_basin_volumes_Å3": {"Cu": 8.4, "Ni": 8.9, "Ta": 9.1, "O": 11.6}}, "structure": {"cell": {"a": 5.007, "b": 5.084, "c": 5.405, "alpha": 63.45, "beta": 89.26, "gamma": 61.29}, "sites": [["Cu", "1a", 0, 0, 0], ["Cu", "1a", 0.5117, -0.0131, 0.5101], ["Ni", "1a", 0.793, 0.4103, 0.398], ["Ta", "1a", 0.2972, 0.4037, 0.9065], ["O", "1a", 0.071, 0.5398, 0.1757], ["O", "1a", 0.2277, 0.8639, 0.7151], ["O", "1a", 0.39, 0.9088, 0.206], ["O", "1a", 0.5915, 0.2006, 0.7073], ["O", "1a", 0.7033, 0.1919, 0.206], ["O", "1a", 0.9379, 0.4669, 0.7147]], "relaxed_in": "r²SCAN+U (U = 3 eV on Cu and 2.4 eV on Ni)", "starting_structure": "a calculated one from the Alexandria database"}, "ground_state": {"method": "r²SCAN+U", "program": "our DFT code", "energy_above_hull_meV_per_atom": 108, "magnetic_order": "ferrimagnetic", "kind_of_order_is_decided_in_this_method": false}, "notes_on_the_results": {"notes": ["The remaining notes are on the crystal's structure and ground state.", "The magnetic order is undecided, since the lowest states are too close to rank with confidence.", "The gap depends on the order: in r²SCAN+U and on the same k-points, another state, with opposed spins and no net moment, has a gap that is 0.13 eV wider."]}, "run_times": {"this_property": ["Our DFT code, r²SCAN+U single point with Bader charges (10 atoms, 384 k-points, spin-polarised): 77 s on 16 vCPUs (AMD EPYC)."]}}